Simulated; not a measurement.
{"title": "Selective deposition: binding and first reactions of RuCpEt(CO)₂ [dicarbonyl(cyclopentadienyl)(ethyl)ruthenium] on methylated amorphous SiO₂ (a model of SiOCH), with 2.8 Si–CH₃ and 1.4 OH per nm²", "notation": "A star marks what is bound to the surface. Cp is cyclopentadienyl, Et is ethyl and CO is carbonyl.", "series": [{"series": "Selective deposition: RuCpEt(CO)₂ [dicarbonyl(cyclopentadienyl)(ethyl)ruthenium] on each surface", "what_changes": "the surface"}, {"series": "Selective deposition: each precursor on methylated amorphous SiO₂ (a model of SiOCH), with 2.8 Si–CH₃ and 1.4 OH per nm²", "what_changes": "the precursor"}], "method": {"slab": "The slab was cut from a glass that the learned potential PET-MAD-S 1.6 quenched from the melt, and that r²SCAN+rVV10 relaxed to zero stress. Its lower part is held, and the cut bonds there are capped with H or OH. That potential chose which silanols to condense, and CH₃ then took the place of four of the six OH that were left. One OH lies in the open, and the other is sheltered, on a Si that also bears a CH₃. r²SCAN+rVV10 relaxed that, and found none of a learned potential's annealed forms lower. For this record DFT relaxed all but the 34 held atoms of the slab's 109 (Si₂₉C₄H₂₀O₅₆), in a periodic cell of 12.05 by 12.04 Å at 91° (1.45 nm²) that is 32.5 Å high.", "dft": "Plane-wave PAW DFT, with a cutoff of 540 eV (around which the plane waves fade out), the Γ point alone, Gaussian smearing of 0.01 eV and a dipole correction. Each gas is one molecule in a box, at the same cutoff. Structures were converged on r²SCAN+rVV10's own forces, to 0.03 eV/Å unless a doubt says otherwise, by our optimiser, in which a learned potential only chooses the next point. Each energy is then a single point with a search for lower electronic states, magnetic ones included. The values in HSE06-D3(BJ), optB88-vdW, rev-vdW-DF2 and ωB97M-V are such single points on r²SCAN+rVV10's structures, and not those methods' own minima or saddles.", "search_for_poses": "Poses of the whole molecule were proposed by the learned potential PET-MAD-S 1.6.0 and another learned potential, from 240 starts and by brief heating. DFT relaxed 7 of the lowest. The bound state is the lowest that stayed whole, of those and of the reactions' own starts, and a lower one may exist.", "search_for_reactions": "The sorts of reaction were chosen by rule, from the molecule's groups and the face's sites. Each was searched with the potential PET-MAD (PET-MAD-S 1.6, learned from r²SCAN without spin), with D3(BJ) added, from many docked starts at a few sites of each kind and from the lowest poses, by climbing from half-made bonds and by driving them. A second search with a learned potential proposed further paths. DFT followed the likeliest paths of the likeliest sorts, going by their tops and by how firmly their products are held. A product is its own path's, and a lower one may lie at another site. A saddle has a negative curvature in DFT, and was followed down on both sides. No barrier was searched for between the gas, the bound state and a path's own start. A lower path, or another reaction altogether, may exist.", "warnings": "The optimiser's points go through the program's interface for dynamics, which can warn of a trajectory's energy whenever the search jumps to an unrelated structure. A real change of electronic state at a given structure shows against its single point, and is then listed as a doubt.", "states": "All of these are r²SCAN+rVV10's, unless a key names another method. An atom's number is its place in the cell, and a bonded neighbour is any atom within about 1.3 times the sum of the covalent radii, which at a saddle can be a mere contact. Energies count from the surface before the step, with any arriving gas far away. An imaginary wavenumber is from DFT's curvature along a direction that the optimiser's model gave, so its size is a lower limit. A slab's gap and edges are those of the whole thin slab at its k-points, surface states and underside included, so they aren't the material's own. Where a molecule has no bound empty level, its LUMO is a state of its box. The dipole is the whole cell's, and is positive where its positive end is on top. Lists of vibrations hold the other atoms still, and so can give a smaller imaginary one. Positions are those of the molecule and the atoms that hold it, with the vacuum along +z."}, "known_errors": ["This method's transition states missed our check against measurements: r²SCAN+rVV10 put 18 of 19, mostly of small molecules on silicon and metals, lower against the gas than experiments do, and was off by 0.38 eV on average (76% of their mean size, or 3.7 decades in a rate at 250 °C), and rev-vdW-DF2 by 0.30 eV (59%). A second check judged r²SCAN+rVV10's mean errors by pass marks that we fixed beforehand. Its measurements are mostly of small molecules, and its desorptions mostly of weakly bound ones, near 200 K. The 55 free-energy barriers to desorption from metals were 22% off, mostly too high, which passes, but is no better than guessing one value for all (rev-vdW-DF2 was 30% off, mostly too low, and misses). Without Au and Ag r²SCAN+rVV10's error is 32%, which would miss. The 31 on bare oxides and graphite were 18% off, which passes (rev-vdW-DF2 was 29% off, and misses). The 20 prefactors of desorption were 1.5 decades off, mostly too high, which only just passes, but is no better than guessing one value for all. The 16 free-energy barriers to a first reaction on metals were 26% off, mostly too low, which misses (rev-vdW-DF2 was 26% off, mostly too low, and misses). The 14 free-energy barriers to a layer's decomposition on metals were 51% off, mostly too high, which misses, and is no better than guessing one value for all (rev-vdW-DF2 was 50% off, and misses). The worst was four times too high, in a perfect layer that left its fragments no free site, and 3 more layers gave no value. The 10 chances that a precursor reacts at a collision were 4.2 decades off, too high in 8, which misses, and is no better than guessing one value for all (rev-vdW-DF2 was 4.0 decades off, too high in 8, and misses). About half of those references are our estimates from the dose that saturates a face, whereas the calculation is for its best site. The 12 chances that H₂ or CH₄ reacts at a collision with a metal were 1.6 decades off, too high in 12, which passes (rev-vdW-DF2 was 1.0 decades off, too high in 10, and passes). The 43 full layers' densities were 27% off, which misses. On metals the outcome was right for 42 of 43 molecules that react on heating, and 18 of 27 that leave whole, which misses. Another 5 of its slowest cases hadn't ended. No rate was checked for a precursor of Mo, Ru or Hf, on a native oxide, or for any precursor on a layer.", "In r²SCAN+rVV10, 39 bound states moved by 0.02 eV on average (1% of the binding), and by 0.2 eV at most. The tops of 34 fastest reactions moved by 0.11 eV (11% of the barrier): four were lower by 0.1 to 0.5 eV, and three were higher, the worst by 0.8 and 1.2 eV. Once a slower reaction's top fell by 0.5 eV, which made it the fastest. Both searches share their potentials and their rules for sites, so they can miss the same path.", "Outside the rates, energies are electronic ones, extrapolated to no smearing, with no zero-point, thermal or entropy terms and no spin–orbit coupling. They hold for this slab and coverage, and the slab's size wasn't varied for this case.", "The face is one ideal slab, without steps, defects or impurities other than any that its description names, and it carries one such molecule in each cell.", "These are calculated steps on ideal slabs, and no forecast of whether or where a film grows, even where the methods agree. A rule that we built on such steps called 22 of 50 published cases of selective deposition rightly (44%), where always saying “no selectivity” gets 25.", "The SiOCH slab may not be in its lowest form. "], "doubts": ["This is one patch of 1.5 nm² of one glass, whose sites differ from each other and from other patches'. It has strained small rings, and hollows about 5 Å deep. Its methyls are all on top, where a real low-k film also has them inside, and often pores.", "Some of these results are doubtful; see the notes after them."], "binding": {"value": {"quantity": "adsorption energy, which is negative where it binds. With its sign turned it's the barrier to desorption, if none lies in the way of adsorption", "eV": {"r²SCAN+rVV10": -0.77, "HSE06-D3(BJ)": -0.85, "optB88-vdW": -0.99, "rev-vdW-DF2": -0.7, "ωB97M-V": -0.78}, "agreement": "The slab's 5 methods with dispersion agree on the sign, and span 0.29 eV, or 38% of r²SCAN+rVV10's value."}, "relaxed_poses_above_the_lowest_in_r²SCAN+rVV10_eV": "0.00, 0.06, 0.07, 0.08, 0.09, 0.09, 0.12. These are the relaxations' own energies, before any search for a lower magnetic state.", "held_by": "1 hydrogen bond between its O and the face's H", "shortest_distances_Å": {"its O to the face's H": 1.98}, "states": {"the surface alone": {"bonded_neighbours_Å": {"H107": "O106 0.96"}, "bader_charges_e": {"H107": 0.61}, "gap_eV": {"r²SCAN+rVV10": 6.29, "HSE06-D3(BJ)": 7.33}, "band_edges_from_the_vacuum_eV": {"r²SCAN+rVV10": {"highest_filled": -7.73, "lowest_empty": -1.43}, "HSE06-D3(BJ)": {"highest_filled": -8.57, "lowest_empty": -1.24}}, "dipole_e_Å": -0.13}, "the free molecule": {"bonded_neighbours_Å": {"Ru110": "8 C at 1.85 to 2.30", "C128": "O129 1.15, Ru110 1.85", "O129": "C128 1.15"}, "bader_charges_e": {"Ru110": 0.85, "C128": 0.98, "O129": -1.2}, "homo_lumo_gap_eV": {"r²SCAN+rVV10": 4.11, "HSE06-D3(BJ)": 5.02}}, "the bound molecule": {"bonded_neighbours_Å": {"H107": "O106 0.96", "Ru110": "8 C at 1.83 to 2.31", "C128": "O129 1.16, Ru110 1.83", "O129": "C128 1.16"}, "bader_charges_e": {"H107": 0.63, "Ru110": 0.86, "C128": 0.95, "O129": -1.23, "sum over the atoms from the gas": 0.0}, "gap_eV": {"r²SCAN+rVV10": 4.06, "HSE06-D3(BJ)": 4.95}, "dipole_e_Å": 0.04}}, "vibrations": {"method": "r²SCAN+rVV10, harmonic, with imaginary wavenumbers written as negative", "moving_atoms": "C9H11O2Ru", "zero_point_energy_less_the_reactants_eV": 0.04, "wavenumbers_per_cm": [3663, 3248, 3241, 3235, 3226, 3220, 3105, 3082, 3059, 3035, 3000, 2038, 1958, 1478, 1476, 1463, 1457, 1446, 1386, 1377, 1373, 1283, 1254, 1192, 1131, 1082, 1074, 1041, 1029, 1019, 966, 960, 944, 921, 858, 852, 849, 848, 831, 812, 711, 639, 623, 614, 595, 556, 535, 520, 490, 475, 422, 353, 323, 306, 269, 258, 181, 140, 127, 110, 107, 94, 83, 62, 53, 41, 30, 29, 21]}, "positions_Å": "O106 11.24 0.67 15.81; H107 11.10 1.36 16.47; Ru110 14.50 2.26 17.93; C111 15.03 0.04 18.00; C112 14.67 0.45 19.32; C113 15.61 1.41 19.76; C114 16.56 1.59 18.71; C115 16.21 0.74 17.64; H116 14.51 -0.70 17.39; H117 13.81 0.09 19.88; H118 15.61 1.91 20.72; H119 17.41 2.26 18.74; H120 16.72 0.67 16.69; C121 15.62 3.15 15.17; C122 14.44 2.40 15.77; H123 16.57 2.77 15.53; H124 15.57 4.22 15.39; H125 15.63 3.06 14.07; H126 14.44 1.36 15.45; H127 13.50 2.84 15.44; C128 12.68 2.43 17.98; O129 11.53 2.49 18.03; C130 14.70 4.09 18.02; O131 14.84 5.24 18.10"}, "reactions": [{"sort": "exchange of its C₅H₅ with the face's O–H", "equation": "O–H* + RuCpEt(CO)₂ → O–RuEt(CO)₂* + CpH", "reacting_bonds": {"where_the_path's_search_began": "at an OH bonded to one Si, with that group's own hydrogen", "bonds_to_form": ["H107–C111", "Ru110–O106"], "bonds_to_break": ["O106–H107"], "bonds_free_to_break_or_stay": ["Ru110–C111", "Ru110–C112", "Ru110–C113", "Ru110–C114", "Ru110–C115"]}, "outcome": "Two saddles were found on the path.", "values": [{"quantity": "barrier, from the bound molecule to the highest saddle", "eV": {"r²SCAN+rVV10": 1.29, "HSE06-D3(BJ)": 1.37, "optB88-vdW": 1.25, "rev-vdW-DF2": 1.29, "ωB97M-V": 1.6}, "agreement": "The slab's 5 methods with dispersion span 0.35 eV, or 27% of r²SCAN+rVV10's value."}, {"quantity": "energy of the highest saddle, from the reactants apart", "eV": {"r²SCAN+rVV10": 0.52, "HSE06-D3(BJ)": 0.53, "optB88-vdW": 0.27, "rev-vdW-DF2": 0.6, "ωB97M-V": 0.83}, "agreement": "The slab's 5 methods with dispersion agree on the sign, and span 0.56 eV, or 108% of r²SCAN+rVV10's value."}, {"quantity": "reaction energy with all the products on the surface, from the reactants apart", "eV": {"r²SCAN+rVV10": 0.19, "HSE06-D3(BJ)": 0.16, "optB88-vdW": -0.14, "rev-vdW-DF2": 0.25, "ωB97M-V": 0.31}, "agreement": "The slab's 5 methods with dispersion disagree on the sign, and span 0.45 eV, or 237% of r²SCAN+rVV10's value."}, {"quantity": "reaction energy with the by-product in the gas, from the reactants apart", "eV": {"r²SCAN+rVV10": 1.24, "HSE06-D3(BJ)": 1.18, "optB88-vdW": 0.94, "rev-vdW-DF2": 1.18, "ωB97M-V": 1.43}, "agreement": "The slab's 5 methods with dispersion agree on the sign, and span 0.49 eV, or 40% of r²SCAN+rVV10's value."}, {"quantity": "desorption energy of the by-product, which includes the surface's relaxation afterwards, with no barrier searched for", "eV": {"r²SCAN+rVV10": 1.05, "HSE06-D3(BJ)": 1.02, "optB88-vdW": 1.09, "rev-vdW-DF2": 0.92, "ωB97M-V": 1.12}, "agreement": "The slab's 5 methods with dispersion agree on the sign, and span 0.20 eV, or 19% of r²SCAN+rVV10's value."}], "notes": ["HSE06-D3(BJ)'s values are less sure, since the program warned of saddle 1, saddle 2 and the path's end (dispersion reference change)."], "states": [{"state": "the path's start", "is": "a minimum", "energy_eV": -0.51, "lengths_Å": {"H107–C111": 2.69, "Ru110–O106": 3.63, "O106–H107": 0.97, "Ru110–C111": 2.3, "Ru110–C112": 2.31, "Ru110–C113": 2.28, "Ru110–C114": 2.27, "Ru110–C115": 2.28}, "bonded_neighbours_Å": {"O106": "H107 0.97, Si71 1.61", "H107": "O106 0.97", "Ru110": "8 C at 1.85 to 2.31", "C111": "H116 1.08, C115 1.42, C112 1.43, Ru110 2.30", "C112": "H117 1.08, C113 1.41, C111 1.43, Ru110 2.31", "C113": "H118 1.08, C112 1.41, C114 1.43, Ru110 2.28", "C114": "H119 1.08, C115 1.42, C113 1.43, Ru110 2.27", "C115": "H120 1.08, C111 1.42, C114 1.42, Ru110 2.28"}, "bader_charges_e": {"O106": -1.46, "H107": 0.6, "Ru110": 0.83, "C111": -0.12, "C112": -0.09, "C113": -0.1, "C114": -0.13, "C115": -0.1, "sum over the atoms from the gas": 0.02}, "gap_eV": {"r²SCAN+rVV10": 4.01, "HSE06-D3(BJ)": 4.92}, "dipole_e_Å": -0.04}, {"state": "saddle 1", "is": "a saddle", "energy_eV": 0.41, "lengths_Å": {"H107–C111": 2.01, "Ru110–O106": 2.5, "O106–H107": 0.97, "Ru110–C111": 2.96, "Ru110–C112": 2.59, "Ru110–C113": 2.3, "Ru110–C114": 2.38, "Ru110–C115": 2.83}, "angles_deg": {"O106–H107–C111": 141, "Ru110–C111–H107": 63, "H107–O106–Ru110": 93, "C111–Ru110–O106": 62, "C112–Ru110–O106": 85, "C113–Ru110–O106": 112, "C114–Ru110–O106": 97, "C115–Ru110–O106": 67}, "imaginary_wavenumber_per_cm": 49, "bonded_neighbours_Å": {"O106": "H107 0.97, Si71 1.63", "H107": "O106 0.97", "Ru110": "C130 1.80, C128 1.85, C122 2.13, C113 2.30, C114 2.38", "C111": "H116 1.08, C115 1.39, C112 1.43", "C112": "H117 1.08, C113 1.41, C111 1.43", "C113": "H118 1.08, C112 1.41, C114 1.43, Ru110 2.30", "C114": "H119 1.08, C115 1.43, C113 1.43, Ru110 2.38", "C115": "H120 1.08, C111 1.39, C114 1.43"}, "bader_charges_e": {"O106": -1.46, "H107": 0.61, "Ru110": 0.91, "C111": -0.12, "C112": -0.11, "C113": -0.12, "C114": -0.16, "C115": -0.08}, "gap_eV": {"r²SCAN+rVV10": 3.07, "HSE06-D3(BJ)": 3.94}, "dipole_e_Å": -0.41}, {"state": "intermediate 1", "is": "a minimum", "energy_eV": 0.29, "lengths_Å": {"H107–C111": 1.84, "Ru110–O106": 2.19, "O106–H107": 1.0, "Ru110–C111": 3.44, "Ru110–C112": 3.14, "Ru110–C113": 2.47, "Ru110–C114": 2.37, "Ru110–C115": 3.04}}, {"state": "saddle 2", "is": "a saddle", "energy_eV": 0.52, "lengths_Å": {"H107–C111": 1.33, "Ru110–O106": 2.11, "O106–H107": 1.29, "Ru110–C111": 3.26, "Ru110–C112": 3.13, "Ru110–C113": 2.59, "Ru110–C114": 2.43, "Ru110–C115": 2.9}, "angles_deg": {"O106–H107–C111": 159, "Ru110–C111–H107": 51, "H107–O106–Ru110": 99, "C111–Ru110–O106": 52, "C112–Ru110–O106": 66, "C113–Ru110–O106": 92, "C114–Ru110–O106": 96, "C115–Ru110–O106": 69}, "imaginary_wavenumber_per_cm": 951, "bonded_neighbours_Å": {"O106": "Si71 1.61, Ru110 2.11", "H107": "C111 1.33", "Ru110": "C128 1.83, C130 1.83, C122 2.11, C114 2.43, O106 2.11", "C111": "H116 1.08, H107 1.33, C115 1.44, C112 1.45", "C112": "H117 1.08, C113 1.38, C111 1.45", "C113": "H118 1.08, C112 1.38, C114 1.45", "C114": "H119 1.08, C115 1.39, C113 1.45, Ru110 2.43", "C115": "H120 1.08, C114 1.39, C111 1.44"}, "bader_charges_e": {"O106": -1.44, "H107": 0.42, "Ru110": 0.96, "C111": -0.18, "C112": -0.04, "C113": -0.11, "C114": -0.15, "C115": -0.06}, "gap_eV": {"r²SCAN+rVV10": 3.25, "HSE06-D3(BJ)": 4.07}, "dipole_e_Å": -0.14}, {"state": "the path's end", "is": "a minimum", "energy_eV": 0.19, "lengths_Å": {"H107–C111": 1.1, "Ru110–O106": 2.04, "O106–H107": 2.15, "Ru110–C111": 3.25, "Ru110–C112": 3.27, "Ru110–C113": 2.85, "Ru110–C114": 2.46, "Ru110–C115": 2.67}, "bonded_neighbours_Å": {"O106": "Si71 1.58, Ru110 2.04", "H107": "C111 1.10", "Ru110": "C128 1.83, C130 1.84, C122 2.10, C114 2.46, O106 2.04", "C111": "H107 1.10, H116 1.10, C112 1.49, C115 1.49", "C112": "H117 1.08, C113 1.35, C111 1.49", "C113": "H118 1.08, C112 1.35, C114 1.47", "C114": "H119 1.08, C115 1.37, C113 1.47, Ru110 2.46", "C115": "H120 1.08, C114 1.37, C111 1.49"}, "bader_charges_e": {"O106": -1.49, "H107": 0.11, "Ru110": 1.0, "C111": 0.01, "C112": -0.03, "C113": -0.07, "C114": -0.11, "C115": -0.08}, "gap_eV": {"r²SCAN+rVV10": 3.15, "HSE06-D3(BJ)": 4.17}, "dipole_e_Å": 0.11}, {"state": "the surface after the step", "is": "a minimum", "lengths_Å": {"Ru110–O106": 1.95}, "bonded_neighbours_Å": {"O106": "Si71 1.60, Ru110 1.95", "Ru110": "C128 1.80, C130 1.85, C122 2.07, O106 1.95"}, "bader_charges_e": {"O106": -1.45, "Ru110": 1.0}, "gap_eV": {"r²SCAN+rVV10": 3.16, "HSE06-D3(BJ)": 4.27}, "band_edges_from_the_vacuum_eV": {"r²SCAN+rVV10": {"highest_filled": -6.22, "lowest_empty": -3.06}, "HSE06-D3(BJ)": {"highest_filled": -6.88, "lowest_empty": -2.61}}, "dipole_e_Å": 0.05}, {"state": "the leaving gas", "is": "a molecule of C₅H₆", "lengths_Å": {"H107–C111": 1.1}, "bonded_neighbours_Å": {"H107": "C111 1.10", "C111": "H116 1.10, H107 1.10, C112 1.50, C115 1.50", "C112": "H117 1.08, C113 1.35, C111 1.50", "C113": "H118 1.08, C112 1.35, C114 1.46", "C114": "H119 1.08, C115 1.35, C113 1.46", "C115": "H120 1.08, C114 1.35, C111 1.50"}, "bader_charges_e": {"H107": 0.03, "C111": 0.02, "C112": -0.05, "C113": -0.04, "C114": -0.04, "C115": -0.05}, "homo_lumo_gap_eV": {"r²SCAN+rVV10": 4.15, "HSE06-D3(BJ)": 5.0}}], "vibrations_at_its_top": {"method": "r²SCAN+rVV10, harmonic, with imaginary wavenumbers written as negative", "moving_atoms": "C9H11O3Ru", "zero_point_energy_less_the_reactants_eV": -0.1, "wavenumbers_per_cm": [3258, 3230, 3212, 3197, 3165, 3106, 3082, 3056, 3038, 2984, 2073, 2009, 1502, 1484, 1478, 1474, 1471, 1413, 1403, 1382, 1353, 1279, 1258, 1209, 1127, 1088, 1080, 1069, 1037, 1009, 999, 968, 961, 954, 915, 881, 870, 844, 839, 794, 758, 735, 672, 667, 608, 599, 559, 547, 545, 517, 500, 489, 311, 295, 275, 251, 214, 182, 148, 132, 123, 108, 99, 87, 80, 70, 69, 63, 51, 28, 24, -942]}, "positions_Å": {"saddle 2": "Si71 10.33 0.72 14.52; O106 11.26 0.93 15.82; H107 12.33 1.64 15.83; Ru110 11.58 -0.15 17.61; C111 13.49 2.13 16.27; C112 14.22 0.88 16.28; C113 14.13 0.31 17.53; C114 13.41 1.24 18.39; C115 13.07 2.35 17.63; H116 13.69 2.93 15.56; H117 14.70 0.45 15.42; H118 14.58 -0.62 17.84; H119 13.33 1.17 19.47; H120 12.53 3.21 17.99; C121 9.85 1.90 18.87; C122 9.69 0.52 18.28; H123 8.89 2.25 19.27; H124 10.18 2.62 18.13; H125 10.56 1.92 19.71; H126 9.05 0.54 17.40; H127 9.27 -0.18 19.00; C128 10.71 -1.66 17.06; O129 10.14 -2.62 16.81; C130 11.86 -0.98 19.21; O131 12.01 -1.50 20.23", "the surface after the step": "Si71 10.34 0.68 14.49; O106 11.26 0.76 15.80; Ru110 11.44 -0.32 17.41; C121 10.25 1.90 18.73; C122 9.79 0.52 18.33; H123 9.39 2.48 19.10; H124 10.66 2.46 17.89; H125 10.99 1.88 19.54; H126 9.04 0.54 17.54; H127 9.43 -0.07 19.18; C128 10.69 -1.95 17.38; O129 10.15 -2.97 17.39; C130 12.12 -0.87 19.03; O131 12.57 -1.18 20.05"}}, {"sort": "exchange of its Et with the face's O–H", "equation": "O–H* + RuCpEt(CO)₂ → O–Ru(C₅H₅)(CO)₂* + C₂H₆", "reacting_bonds": {"where_the_path's_search_began": "at an OH bonded to one Si, with that group's own hydrogen", "bonds_to_form": ["H107–C122", "Ru110–O106"], "bonds_to_break": ["O106–H107", "Ru110–C122"]}, "outcome": "One saddle was found on the path.", "doubts": ["Some of these results are doubtful; see the notes after them."], "values": [{"quantity": "barrier, from the bound molecule to the highest saddle", "eV": {"r²SCAN+rVV10": 1.6, "HSE06-D3(BJ)": 1.65, "optB88-vdW": 1.56, "rev-vdW-DF2": 1.54, "ωB97M-V": 1.52}, "agreement": "The slab's 5 methods with dispersion span 0.13 eV, or 8% of r²SCAN+rVV10's value."}, {"quantity": "energy of the highest saddle, from the reactants apart", "eV": {"r²SCAN+rVV10": 0.84, "HSE06-D3(BJ)": 0.8, "optB88-vdW": 0.57, "rev-vdW-DF2": 0.84, "ωB97M-V": 0.74}, "agreement": "The slab's 5 methods with dispersion agree on the sign, and span 0.27 eV, or 32% of r²SCAN+rVV10's value."}, {"quantity": "reaction energy with all the products on the surface, from the reactants apart", "eV": {"r²SCAN+rVV10": -0.82, "HSE06-D3(BJ)": -0.95, "optB88-vdW": -1.13, "rev-vdW-DF2": -0.77, "ωB97M-V": -0.99}, "agreement": "The slab's 5 methods with dispersion agree on the sign, and span 0.36 eV, or 44% of r²SCAN+rVV10's value."}, {"quantity": "reaction energy with the by-product in the gas, from the reactants apart", "eV": {"r²SCAN+rVV10": -0.51, "HSE06-D3(BJ)": -0.57, "optB88-vdW": -0.67, "rev-vdW-DF2": -0.46, "ωB97M-V": -0.64}, "agreement": "The slab's 5 methods with dispersion agree on the sign, and span 0.21 eV, or 41% of r²SCAN+rVV10's value."}, {"quantity": "desorption energy of the by-product, which includes the surface's relaxation afterwards, with no barrier searched for", "eV": {"r²SCAN+rVV10": 0.31, "HSE06-D3(BJ)": 0.38, "optB88-vdW": 0.46, "rev-vdW-DF2": 0.31, "ωB97M-V": 0.35}, "agreement": "The slab's 5 methods with dispersion agree on the sign, and span 0.15 eV, or 48% of r²SCAN+rVV10's value."}], "notes": ["Where two minima follow each other on the path, the saddle between them wasn't located. They can differ in conformation or in bonding."], "states": [{"state": "the saddle", "is": "a saddle", "energy_eV": 0.84, "lengths_Å": {"H107–C122": 1.22, "Ru110–O106": 2.93, "O106–H107": 1.61, "Ru110–C122": 2.43}, "angles_deg": {"O106–H107–C122": 150, "Ru110–C122–H107": 52, "H107–O106–Ru110": 38, "C122–Ru110–O106": 61}, "imaginary_wavenumber_per_cm": 250, "bonded_neighbours_Å": {"O106": "Si71 1.56", "H107": "C122 1.22, Ru110 1.93", "Ru110": "8 C at 1.86 to 2.43, H107 1.93", "C122": "H126 1.09, H127 1.09, H107 1.22, C121 1.52, Ru110 2.43"}, "bader_charges_e": {"O106": -1.57, "H107": 0.22, "Ru110": 0.94, "C122": -0.2}, "gap_eV": {"r²SCAN+rVV10": 2.75, "HSE06-D3(BJ)": 3.93}, "dipole_e_Å": 0.67}, {"state": "the path's end", "is": "a minimum", "energy_eV": -0.82, "lengths_Å": {"H107–C122": 1.09, "Ru110–O106": 2.06, "O106–H107": 3.36, "Ru110–C122": 5.13}, "bonded_neighbours_Å": {"O106": "Si71 1.58, Ru110 2.06", "H107": "C122 1.09", "Ru110": "C128 1.86, C130 1.87, C113 2.20, C114 2.21, C112 2.26, C115 2.29, C111 2.31, O106 2.06", "C122": "H127 1.09, H126 1.09, H107 1.09, C121 1.52"}, "bader_charges_e": {"O106": -1.46, "H107": -0.02, "Ru110": 1.06, "C122": 0.05}, "gap_eV": {"r²SCAN+rVV10": 3.22, "HSE06-D3(BJ)": 4.43}, "dipole_e_Å": 0.44}, {"state": "the surface after the step", "is": "a minimum", "lengths_Å": {"Ru110–O106": 2.05}, "bonded_neighbours_Å": {"O106": "Si71 1.58, Ru110 2.05", "Ru110": "C128 1.86, C130 1.87, C113 2.20, C114 2.21, C112 2.27, C115 2.29, C111 2.31, O106 2.05"}, "bader_charges_e": {"O106": -1.46, "Ru110": 1.06}, "gap_eV": {"r²SCAN+rVV10": 3.24, "HSE06-D3(BJ)": 4.44}, "band_edges_from_the_vacuum_eV": {"r²SCAN+rVV10": {"highest_filled": -5.33, "lowest_empty": -2.09}, "HSE06-D3(BJ)": {"highest_filled": -5.96, "lowest_empty": -1.51}}, "dipole_e_Å": 0.48}], "notes_on_the_results": {"doubts": ["Another proposed path, which might be lower, came to nothing in DFT. The path has a hump, at which no saddle was found."]}}, {"sort": "loss of its CO to the gas", "equation": "RuCpEt(CO)₂ → Ru(C₅H₅)Et(CO)* + CO", "reacting_bonds": {"where_the_path's_search_began": "at an OH bonded to one Si", "bonds_to_form": ["Ru110–O106"], "bonds_to_break": ["Ru110–C130"]}, "outcome": "One saddle was found on the path.", "values": [{"quantity": "barrier, from the bound molecule to the highest saddle", "eV": {"r²SCAN+rVV10": 2.13, "HSE06-D3(BJ)": 2.25, "optB88-vdW": 2.1, "rev-vdW-DF2": 2.09, "ωB97M-V": 2.17}, "agreement": "The slab's 5 methods with dispersion span 0.16 eV, or 8% of r²SCAN+rVV10's value."}, {"quantity": "energy of the highest saddle, from the reactants apart", "eV": {"r²SCAN+rVV10": 1.37, "HSE06-D3(BJ)": 1.4, "optB88-vdW": 1.11, "rev-vdW-DF2": 1.39, "ωB97M-V": 1.39}, "agreement": "The slab's 5 methods with dispersion agree on the sign, and span 0.29 eV, or 21% of r²SCAN+rVV10's value."}, {"quantity": "reaction energy with all the products on the surface, from the reactants apart", "eV": {"r²SCAN+rVV10": 1.26, "HSE06-D3(BJ)": 1.17, "optB88-vdW": 1.04, "rev-vdW-DF2": 1.34, "ωB97M-V": 1.01}, "agreement": "The slab's 5 methods with dispersion agree on the sign, and span 0.33 eV, or 26% of r²SCAN+rVV10's value."}, {"quantity": "reaction energy with the by-product in the gas, from the reactants apart", "eV": {"r²SCAN+rVV10": 1.57, "HSE06-D3(BJ)": 1.38, "optB88-vdW": 1.35, "rev-vdW-DF2": 1.6, "ωB97M-V": 1.07}, "agreement": "The slab's 5 methods with dispersion agree on the sign, and span 0.53 eV, or 34% of r²SCAN+rVV10's value."}, {"quantity": "desorption energy of the by-product, which includes the surface's relaxation afterwards, with no barrier searched for", "eV": {"r²SCAN+rVV10": 0.31, "HSE06-D3(BJ)": 0.21, "optB88-vdW": 0.31, "rev-vdW-DF2": 0.27, "ωB97M-V": 0.06}, "agreement": "The slab's 5 methods with dispersion agree on the sign, and span 0.25 eV, or 81% of r²SCAN+rVV10's value."}], "states": [{"state": "the saddle", "is": "a saddle", "energy_eV": 1.37, "lengths_Å": {"Ru110–O106": 2.5, "Ru110–C130": 2.43}, "angles_deg": {"C130–Ru110–O106": 65}, "imaginary_wavenumber_per_cm": 123, "bonded_neighbours_Å": {"O106": "H107 0.99, Si71 1.63", "Ru110": "8 C at 1.83 to 2.43", "C130": "O131 1.15, Ru110 2.43"}, "bader_charges_e": {"O106": -1.47, "Ru110": 0.86, "C130": 0.94}, "gap_eV": {"r²SCAN+rVV10": 1.9, "HSE06-D3(BJ)": 2.86}, "dipole_e_Å": -0.32}, {"state": "the path's end", "is": "a minimum", "energy_eV": 1.26, "lengths_Å": {"Ru110–O106": 2.28, "Ru110–C130": 2.91}, "bonded_neighbours_Å": {"O106": "H107 0.99, Si71 1.64, Ru110 2.28", "Ru110": "C128 1.82, C122 2.13, C111 2.15, C112 2.18, C115 2.29, C113 2.29, C114 2.34, O106 2.28", "C130": "O131 1.14"}, "bader_charges_e": {"O106": -1.45, "Ru110": 0.85, "C130": 1.07}, "gap_eV": {"r²SCAN+rVV10": 2.51, "HSE06-D3(BJ)": 3.52}, "dipole_e_Å": -0.42}, {"state": "the surface after the step", "is": "a minimum", "lengths_Å": {"Ru110–O106": 2.26}, "bonded_neighbours_Å": {"O106": "H107 0.96, Si71 1.65, Ru110 2.26", "Ru110": "C128 1.82, C122 2.12, C111 2.15, C112 2.16, C115 2.29, C113 2.29, C114 2.33, O106 2.26"}, "bader_charges_e": {"O106": -1.41, "Ru110": 0.82}, "gap_eV": {"r²SCAN+rVV10": 2.63, "HSE06-D3(BJ)": 3.57}, "band_edges_from_the_vacuum_eV": {"r²SCAN+rVV10": {"highest_filled": -4.71, "lowest_empty": -2.08}, "HSE06-D3(BJ)": {"highest_filled": -5.3, "lowest_empty": -1.73}}, "dipole_e_Å": -0.54}]}], "rates": {"about": "Rates are by transition-state theory, from each named method's energies on r²SCAN+rVV10's structures, with a value for each temperature. The spread is the range of the methods' logarithms. rev-vdW-DF2 and optB88-vdW are close kin, so their agreement shows little. Gases are ideal, with their translation, rigid rotation, symmetry number and spin. Calculated vibrations are r²SCAN+rVV10's harmonic ones, of the whole molecule and of the surface's light atoms that it engages. A small imaginary one counts as real, and any under 50 cm⁻¹ is raised to that. Estimated vibrations come from a rule of ours, which turns a gas's rigid motions into soft vibrations and is fitted to calculated ones, so their prefactors are only typical ones. On 919 calculated states, most of them outside that fit, it misses the free energy's thermal part by 12% on average (about 13-fold in a rate at 280 °C), and by far more with bulky ligands, so it's shifted to match a like calculated state where there is one. Every site is taken to cover 0.2 nm², to match the calculated one, to ignore its neighbours and to trap each molecule that strikes it while it's empty. Desorption follows from that by detailed balance. “At once” marks a constant over kT/h, about 10¹³ s⁻¹, where this theory fails and no spread is given. A reaction's rate is how fast an unreacted site is converted for good, if that were its only reaction. A product can fall back until its by-product leaves, or until a further step uses it up, which is assumed to take a second. Only the time that a site spends unreacted is counted, so a rate can exceed that step's. The rate includes the wait for a molecule, so it can't exceed the collisions, and methods that all reach that limit may still differ on the barrier. Tunnelling, other conformers and a weakly bound molecule's free gliding are left out, so the spread isn't the whole error. These are single steps on an ideal face, and not rates of growth.", "celsius": [150, 250, 350, 450], "gas_pressure_Pa": 10, "log10_collisions_with_a_site_per_second": [4.2, 4.2, 4.1, 4.1], "the_whole_molecule": {"vibrations": "calculated", "entropy_of_adsorption_J_per_mol_K_at_250_C_and_1_bar": -200, "desorption": {"log10_prefactor_per_second_at_250_C": 18.4, "arrhenius_activation_energy_eV_at_250_C": {"r²SCAN+rVV10": 0.65, "rev-vdW-DF2": 0.58, "optB88-vdW": 0.87, "HSE06-D3(BJ)": 0.73, "ωB97M-V": 0.67}, "log10_rate_constant_per_second": {"r²SCAN+rVV10": [10.6, 12.1, 13.1, "at once"], "rev-vdW-DF2": [11.4, 12.8, "at once", "at once"], "optB88-vdW": [8.0, 10.0, 11.3, 12.2], "HSE06-D3(BJ)": [9.6, 11.3, 12.4, "at once"], "ωB97M-V": [10.4, 12.0, 13.0, "at once"], "spread": [3.4, 2.8, null, null]}}, "log10_share_of_sites_taken_if_it_did_not_react": {"r²SCAN+rVV10": [-6.3, -7.9, -8.9, -9.7], "rev-vdW-DF2": [-7.2, -8.6, -9.5, -10.2], "optB88-vdW": [-3.7, -5.8, -7.2, -8.1], "HSE06-D3(BJ)": [-5.4, -7.1, -8.3, -9.1], "ωB97M-V": [-6.2, -7.8, -8.8, -9.6], "spread": [3.5, 2.8, 2.3, 2.1]}}, "reactions": [{"equation": "O–H* + RuCpEt(CO)₂ → O–RuEt(CO)₂* + CpH", "vibrations": "calculated", "over_its_transition_state_from_the_bound_molecule": {"log10_prefactor_per_second_at_250_C": 12.8, "arrhenius_activation_energy_eV_at_250_C": {"r²SCAN+rVV10": 1.16, "rev-vdW-DF2": 1.17, "optB88-vdW": 1.12, "HSE06-D3(BJ)": 1.25, "ωB97M-V": 1.48}, "log10_rate_constant_per_second": {"r²SCAN+rVV10": [-1.0, 1.7, 3.5, 4.8], "rev-vdW-DF2": [-1.0, 1.6, 3.4, 4.7], "optB88-vdW": [-0.6, 2.0, 3.7, 5.0], "HSE06-D3(BJ)": [-2.0, 0.8, 2.8, 4.2], "ωB97M-V": [-4.7, -1.4, 0.9, 2.6], "spread": [4.1, 3.4, 2.8, 2.4]}}, "log10_reverse_rate_constant_per_second": {"r²SCAN+rVV10": [10.0, 10.5, 10.8, 11.0], "rev-vdW-DF2": [9.8, 10.4, 10.7, 11.0], "optB88-vdW": [9.1, 9.7, 10.2, 10.5], "HSE06-D3(BJ)": [9.6, 10.1, 10.5, 10.8], "ωB97M-V": [7.8, 8.7, 9.3, 9.8], "spread": [2.2, 1.8, 1.5, 1.2]}, "desorption_of_its_by_product": {"log10_prefactor_per_second_at_250_C": 17.5, "arrhenius_activation_energy_eV_at_250_C": {"r²SCAN+rVV10": 0.92, "rev-vdW-DF2": 0.79, "optB88-vdW": 0.96, "HSE06-D3(BJ)": 0.89, "ωB97M-V": 1.0}, "log10_rate_constant_per_second": {"r²SCAN+rVV10": [6.5, 8.6, 10.0, 11.0], "rev-vdW-DF2": [8.0, 9.9, 11.1, 11.9], "optB88-vdW": [6.1, 8.3, 9.7, 10.8], "HSE06-D3(BJ)": [6.8, 8.9, 10.3, 11.2], "ωB97M-V": [5.6, 7.9, 9.4, 10.5], "spread": [2.4, 2.0, 1.7, 1.4]}}, "log10_chance_that_a_colliding_molecule_reacts_before_it_leaves": {"r²SCAN+rVV10": [-15.0, -12.3, -10.4, -9.3], "rev-vdW-DF2": [-14.3, -11.8, -10.4, -9.6], "optB88-vdW": [-11.5, -9.4, -8.1, -7.4], "HSE06-D3(BJ)": [-14.3, -11.7, -10.1, -9.2], "ωB97M-V": [-17.4, -14.2, -12.3, -11.2], "spread": [5.9, 4.8, 4.2, 3.8]}, "log10_rate_per_site_per_second_if_it_were_the_only_reaction": {"r²SCAN+rVV10": [-10.8, -8.1, -6.3, -5.2], "rev-vdW-DF2": [-10.1, -7.6, -6.3, -5.5], "optB88-vdW": [-7.3, -5.3, -4.0, -3.3], "HSE06-D3(BJ)": [-10.1, -7.6, -6.0, -5.1], "ωB97M-V": [-13.1, -10.0, -8.2, -7.1], "spread": [5.8, 4.7, 4.2, 3.8]}}, {"equation": "O–H* + RuCpEt(CO)₂ → O–Ru(C₅H₅)(CO)₂* + C₂H₆", "vibrations": "calculated and estimated", "over_its_transition_state_from_the_bound_molecule": {"log10_prefactor_per_second_at_250_C": 13.1, "log10_rate_constant_per_second": {"r²SCAN+rVV10": [-4.9, -1.5, 0.9, 2.6], "rev-vdW-DF2": [-4.2, -0.9, 1.4, 3.0], "optB88-vdW": [-4.4, -1.1, 1.2, 2.9], "HSE06-D3(BJ)": [-5.4, -1.9, 0.5, 2.3], "ωB97M-V": [-3.9, -0.7, 1.6, 3.2], "spread": [1.5, 1.2, 1.1, 0.9]}}, "log10_rate_per_site_per_second_if_it_were_the_only_reaction": {"r²SCAN+rVV10": [-11.3, -9.4, -8.1, -7.1], "rev-vdW-DF2": [-11.4, -9.5, -8.1, -7.2], "optB88-vdW": [-8.2, -6.9, -6.0, -5.3], "HSE06-D3(BJ)": [-10.8, -9.0, -7.8, -6.8], "ωB97M-V": [-10.1, -8.5, -7.3, -6.4], "spread": [3.2, 2.6, 2.1, 1.9]}}, {"equation": "RuCpEt(CO)₂ → Ru(C₅H₅)Et(CO)* + CO", "vibrations": "calculated and estimated", "over_its_transition_state_from_the_bound_molecule": {"log10_prefactor_per_second_at_250_C": 12.8, "log10_rate_constant_per_second": {"r²SCAN+rVV10": [-11.7, -7.0, -3.8, -1.5], "rev-vdW-DF2": [-11.1, -6.5, -3.4, -1.2], "optB88-vdW": [-11.3, -6.7, -3.5, -1.3], "HSE06-D3(BJ)": [-13.1, -8.1, -4.8, -2.3], "ωB97M-V": [-12.1, -7.3, -4.1, -1.8], "spread": [2.0, 1.6, 1.4, 1.1]}}, "log10_rate_per_site_per_second_if_it_were_the_only_reaction": {"r²SCAN+rVV10": [-18.5, -15.1, -12.9, -11.3], "rev-vdW-DF2": [-18.9, -15.4, -13.1, -11.5], "optB88-vdW": [-15.7, -12.8, -10.9, -9.6], "HSE06-D3(BJ)": [-18.5, -15.3, -13.1, -11.4], "ωB97M-V": [-18.3, -15.1, -12.9, -11.3], "spread": [3.2, 2.6, 2.2, 1.9]}}]}, "notes_on_the_results": {"doubts": ["D3's coefficients for Ru switch near these structures, by a step of about 0.09 eV for each such atom, so HSE06-D3(BJ)'s values are less sure."]}, "run_times": ["placing of the adsorbate's starts, by geometry alone: 7 s on 4 vCPUs (AMD EPYC).", "relaxations with a learned potential, and not DFT, 2 runs (131 atoms): 1 to 28 s each on one shared H100.", "anneals by molecular dynamics, and relaxations with a learned potential, and not DFT, 4 runs (120 to 131 atoms): 13 to 65 s each on one shared H100.", "search for poses with the learned potential PET-MAD-S 1.6.0 and D3 (131 atoms): 2,524 s on 16 vCPUs (AMD EPYC).", "r²SCAN+rVV10 relaxation, with the learned potential PET-MAD choosing the steps, 18 runs (109 to 131 atoms): 35 to 146 s each on 16 vCPUs (AMD EPYC, Intel Xeon).", "r²SCAN+rVV10 single point, with a search for lower electronic states, 25 runs (109 to 131 atoms): 48 to 295 s each on 16 vCPUs (AMD EPYC, Intel Xeon).", "r²SCAN+rVV10 relaxation of a molecule in the DFT code, with the learned potential PET-MAD choosing the steps, 4 runs (2 to 22 atoms): 27 to 73 s each on 8 vCPUs (AMD EPYC, Intel Xeon).", "r²SCAN+rVV10 single point of a molecule in the DFT code, with a search for lower electronic states, 4 runs (2 to 22 atoms): 18 to 100 s each on 8 vCPUs (AMD EPYC, Intel Xeon).", "search for the step's paths with the learned potential PET-MAD and D3(BJ), 3 runs (131 atoms): 3,092 to 6,321 s each on 16 vCPUs (AMD EPYC, Intel Xeon).", "first guesses at the step's saddles with the learned potential PET-MAD and D3(BJ), 3 runs (131 atoms): 475 to 728 s each on 16 vCPUs (AMD EPYC).", "searches for saddles and their ends with a learned potential, and not DFT, 9 runs (131 atoms): 25 to 479 s each on one shared H100.", "turning groups about their bonds, with no energies, 3 runs: 4 s each on 4 vCPUs (AMD EPYC).", "checks of the proposed structures with the learned potential PET-MAD and D3(BJ), 3 runs (131 atoms): 616 to 3,657 s each on 8 vCPUs (AMD EPYC).", "r²SCAN+rVV10 search for saddles and their ends in the DFT code, with the learned potential PET-MAD choosing the steps, 3 runs (131 atoms): 2,879 to 8,092 s each on 16 vCPUs (AMD EPYC, Intel Xeon).", "r²SCAN+rVV10 search for saddles and their ends in the DFT code, with the learned potential PET-MAD choosing the steps, 2 runs (131 atoms): 443 to 679 s each on one H200.", "rev-vdW-DF2 single point of a molecule in the DFT code, with a search for lower electronic states, 4 runs (2 to 22 atoms): 17 to 69 s each on 8 vCPUs (AMD EPYC, Intel Xeon).", "optB88-vdW single point of a molecule in the DFT code, with a search for lower electronic states, 4 runs (2 to 22 atoms): 14 to 156 s each on 8 vCPUs (AMD EPYC, Intel Xeon).", "HSE06-D3(BJ) single point of a molecule in the DFT code, with a search for lower electronic states (22 atoms): 9 s on one H200.", "ωB97M-V single point of a molecule in the DFT code, with a search for lower electronic states (22 atoms): 16 s on one H200.", "HSE06-D3(BJ) single point of a molecule in the DFT code, with a search for lower electronic states, 3 runs (2 to 11 atoms): 19 to 47 s each on 8 vCPUs (AMD EPYC, Intel Xeon).", "ωB97M-V single point of a molecule in the DFT code, with a search for lower electronic states, 3 runs (2 to 11 atoms): 41 to 188 s each on 8 vCPUs (AMD EPYC, Intel Xeon).", "rev-vdW-DF2 single point, with a search for lower electronic states, 2 runs (109 to 131 atoms): 34 to 54 s each on 16 vCPUs (AMD EPYC).", "optB88-vdW single point, with a search for lower electronic states, 2 runs (109 to 131 atoms): 43 to 65 s each on 16 vCPUs (AMD EPYC).", "HSE06-D3(BJ) single point, with a search for lower electronic states, 2 runs (109 to 131 atoms): 14 to 16 s each on one H200.", "ωB97M-V single point, with a search for lower electronic states, 2 runs (109 to 131 atoms): 32 to 40 s each on one H200.", "rev-vdW-DF2 single points on 5 structures in the DFT code, with a search for lower electronic states (131 atoms): 222 s on 16 vCPUs (AMD EPYC).", "optB88-vdW single points on 5 structures in the DFT code, with a search for lower electronic states (131 atoms): 235 s on 16 vCPUs (AMD EPYC).", "HSE06-D3(BJ) single points on 5 structures in the DFT code, with a search for lower electronic states (131 atoms): 63 s on one H200.", "ωB97M-V single points on 5 structures in the DFT code, with a search for lower electronic states (131 atoms): 157 s on one H200.", "rev-vdW-DF2 single points on 4 structures in the DFT code, with a search for lower electronic states, 2 runs (131 atoms): 188 to 302 s each on 16 vCPUs (AMD EPYC).", "optB88-vdW single points on 4 structures in the DFT code, with a search for lower electronic states, 2 runs (131 atoms): 193 to 287 s each on 16 vCPUs (AMD EPYC).", "HSE06-D3(BJ) single points on 4 structures in the DFT code, with a search for lower electronic states, 2 runs (131 atoms): 47 to 60 s each on one H200.", "ωB97M-V single points on 4 structures in the DFT code, with a search for lower electronic states, 2 runs (131 atoms): 144 to 147 s each on one H200.", "r²SCAN+rVV10 force constants by finite differences in the DFT code, 11 runs (109 to 131 atoms): 55 to 1,534 s each on 16 vCPUs (AMD EPYC).", "r²SCAN+rVV10 force constants by finite differences in the DFT code, 2 runs (11 to 22 atoms): 249 to 1,392 s each on 8 vCPUs (AMD EPYC, Intel Xeon)."]}